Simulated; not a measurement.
{"formula": "Sc2MgZrRh4", "space_group": "R-3m", "property": "orbital make-up of the electronic states", "method": {"name": "r²SCAN, with Löwdin's projections of the states", "program": "our DFT code", "known_error": "In our tests on 61 crystals, our DFT code and VASP agreed within 0.05 eV on a centre and 1 point on a share nine times in ten, but another choice of orbitals often changes a share by 10 to 60% of itself, and typically moves a centre by 0.1 eV, or by 0.3 for an early metal's d and 0.7 for a metal's p."}, "notes": ["Our DFT code projects the states on free atoms' orbitals, made orthogonal by Löwdin's method, and our own script averages over energy, so counts and shares are approximate.", "A shell's centre is the mean energy of the middle 80% of its filled states, over all its element's atoms, and its marks are the means around their 10% and 90% points. Its count includes its share of the bonds, so a formally empty shell has one too.", "Energies are from the Fermi level, and states are counted down to −12 eV, or −17 for Sc 3d and Zr 4d. A shell may have gaps between its marks, so its centre is a mean and needn't be a level. Weight in a distant band can pull a mark far out, and the centre too.", "Densities of states are of both spins, and are converged to about 5%, except beside narrow peaks and in dips. Those at the Fermi level are averaged over about 0.1 eV, so beside a steep edge they take in its tail.", "The rest of the states lies in shells that aren't named, such as most elements' outer s, or in no orbital, as between the atoms. Most metals' empty p shells aren't projected on, so their neighbours' counts and shares take in part of that weight.", "The d shell of Sc is wide enough to take in part of the neighbours' states, so its weight in the filled states and at the Fermi level can be too high."], "structure": {"cell": {"a": 4.535, "c": 22.109}, "sites": [["Sc", "6c", 0, 0, 0.2554], ["Mg", "3a", 0, 0, 0], ["Zr", "3b", 0, 0, 0.5], ["Rh", "6c", 0, 0, 0.1268], ["Rh", "6c", 0, 0, 0.3775]], "relaxed_in": "r²SCAN", "starting_structure": "a calculated one from the Alexandria database"}, "values": {"filled_shells": {"Sc 3d": {"electrons_per_atom": 1.8, "centre_eV": -2.75, "lower_mark_eV": -4.5, "upper_mark_eV": -0.7}, "Zr 4d": {"electrons_per_atom": 2.9, "centre_eV": -3.24, "lower_mark_eV": -4.6, "upper_mark_eV": -0.9}, "Rh 4d": {"electrons_per_atom": 8.5, "centre_eV": -2.96, "lower_mark_eV": -4.3, "upper_mark_eV": -1.7}}, "states_at_the_fermi_level_per_eV_per_atom": 0.26, "mean_states_per_eV_per_atom_in_ranges_from_the_fermi_level": {"−1.5 to 0 eV": 0.39, "−0.3 to 0 eV": 0.24, "0 to 0.3 eV": 0.36, "0 to 1.5 eV": 0.72}, "shares_at_the_fermi_level_percent": {"Rh 4d": 37, "Sc 3d": 21, "Zr 4d": 16, "the rest": 27}, "states_at_the_fermi_level_per_eV_per_atom_of_its_element": {"Sc 3d": 0.22, "Zr 4d": 0.32, "Rh 4d": 0.19}}, "ground_state": {"method": "r²SCAN", "program": "our DFT code", "energy_above_hull_meV_per_atom": 13, "magnetic_order": "none"}, "notes_on_the_results": {"notes": ["Within 1.5 eV of the Fermi level the density of states, per eV and atom and averaged over about 0.1 eV, is highest (1.00) at the upper end of that range. Within 1.5 eV of the Fermi level it is lowest (0.23) at −0.10 eV."]}, "run_times": {"this_property": ["Our DFT code, r²SCAN single point with density of states (8 atoms, 9×9×9 k-mesh, 17×17×17 k-mesh for the density of states): 22 s on 16 vCPUs (AMD EPYC)."]}}